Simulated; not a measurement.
{"formula": "AgMg2GaS4", "space_group": "I-42m", "property": "point defect", "of": {"defect": "F on S's site"}, "method": {"name": "HSE06 supercell at one k-point, with the atoms held where r²SCAN left them after a search in PBEsol, and corrected for its size", "program": "VASP 6.6.1, with our DFT code for the band gap and the permittivities, and pydefect 0.10.1 for the correction", "known_error": "Twenty donors' levels were 0.13 eV from measured ones on average, but the eight deeper than 0.1 eV were 0.3 off and the worst 1.2."}, "notes": ["Charges from +1 to −1 were calculated, in a supercell of 48 atoms whose images lie 10.5 Å apart. There, at one mean-value k-point, away from Γ, VASP relaxed twelve defect structures with PBEsol, and then, with r²SCAN, the best at each charge that the defect held. A relaxation stops, often at its first step in the second functional, once it is predicted to gain under 4 meV more in the first or 8 meV in the second, and that gain is counted. One that runs out of steps may have up to 50 meV left. The size correction (after Kumagai and Oba) uses a static permittivity of 7.3.", "Only the nearest neighbours are listed, so longer bonds may be left out.", "The remaining notes are on the crystal's structure and ground state.", "r²SCAN puts Cu's and Ag's filled d levels too high, so such a compound's gap is typically 0.6 to 1.1 eV too narrow, and can close."], "caution": "Some of these results are doubtful; see the notes after them.", "structure": {"cell": {"a": 5.737, "c": 10.749}, "sites": [["Ag", "2a", 0, 0, 0], ["Mg", "4d", 0, 0.5, 0.25], ["Ga", "2b", 0, 0, 0.5], ["S", "8i", 0.2285, 0.2285, 0.3763]], "relaxed_in": "r²SCAN", "starting_structure": "a calculated one from the Alexandria database"}, "values": {"host_band_gap_eV": 3.27, "stable_charges": [1, -1], "transition_levels": [{"charges": "+1/-1", "above_valence_band_eV": 2.2, "below_conduction_band_eV": 1.07}]}, "ground_state": {"method": "r²SCAN", "program": "our DFT code", "energy_above_hull_meV_per_atom": 12, "magnetic_order": "none"}, "notes_on_the_results": {"notes": ["VASP then ran HSE06 on three of the defect's structures and on the perfect cell, with the atoms held. Those are the states that were stable in r²SCAN or might become so, and the hybrid hasn't tested any other charge. The valence-band top is the perfect cell's highest level, moved by r²SCAN's step from its k-point to the true top, and the gap of 3.3 eV is HSE06's by our DFT code.", "As the Fermi level rises through the gap, the defect's charge goes from +1 to −1. (+1/−1) lies 2.20 eV above the valence-band top and 1.07 eV below the conduction-band bottom. It takes more than one electron at once (negative U), and there the charge 0 lies 0.13 eV higher.", "Counting from the valence-band top, the study from r²SCAN's energies, in the same gap, has (+1/−1) at 2.10 eV.", "At a charge of +1, it has 2 Mg at 1.93 Å, where S had 1 Ga at 2.28 Å, 2 Mg at 2.45 Å and 1 Ag at 2.57 Å (of which 1 Ag is now 3.62 Å away and 1 Ga is now 3.29 Å away), and lies 0.7 Å off the site. At a charge of −1, it has 2 Mg at 1.88 Å, where S had 1 Ga at 2.28 Å, 2 Mg at 2.45 Å and 1 Ag at 2.57 Å (of which 1 Ag is now 3.10 Å away and 1 Ga is now 3.17 Å away), and lies 1.5 Å off the site, and one Ag atom has moved 1.0 Å towards the defect's site.", "HSE06 often makes so wide a gap too narrow, by a few tenths of an eV or, in the widest, by over 2 eV, so levels may lie further from one edge or both than is given, and one just inside the true gap may be missed."]}, "run_times": {"this_property": ["Our DFT code, r²SCAN single point (8 atoms, 75 k-points): 8 s on 4 vCPUs (Intel Xeon Platinum 8488C).", "Our DFT code, HSE06 single point with band energies (8 atoms, 75 k-points, bands at 1 k-point): 30 s on 16 vCPUs (AMD EPYC).", "Our DFT code, r²SCAN single point with band energies (8 atoms, 5×5×5 k-mesh, bands at 4 k-points): 5 s on 4 vCPUs (Intel Xeon 6975P-C).", "Our DFT code, r²SCAN DFPT Γ-point phonons, permittivity and Born charges with their ground state (8 atoms, 5×5×5 k-mesh, further k-points of its own for the field's response): 43 s on 4 vCPUs (AMD EPYC 9R45).", "pydefect, finite-size charge corrections, 13 runs: 2 to 4 s each on 4 vCPUs, summing to 32 s.", "Its runs, timed or not, include those on the perfect crystal, and the semilocal search for the defect's structures."]}}